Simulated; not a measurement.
{"formula": "Ni2PdPtSn2", "space_group": "P4mm", "property": "band gap", "method": {"name": "HSE06, without phonons or spin–orbit coupling", "program": "dft", "known_error": "In our tests HSE06 closed several narrow gaps, of up to 0.3 eV, and an optical one of 0.75 eV. A zero can also be false where the real crystal has a lower symmetry."}, "values": {"band_gap_eV": 0.0, "band_gap_with_spin_orbit_eV": null}, "structure": {"cell": {"a": 3.884, "c": 6.356}, "sites": [["Ni", "2c", 0.5, 0, 0], ["Pd", "1a", 0, 0, 0.3107], ["Pt", "1b", 0.5, 0.5, 0.6876], ["Sn", "1a", 0, 0, 0.7301], ["Sn", "1b", 0.5, 0.5, 0.2685]], "relaxed_in": "r²SCAN", "starting_structure": "a calculated one from the Open Quantum Materials Database"}, "ground_state": {"method": "r²SCAN", "program": "dft", "energy_above_hull_meV_per_atom": 106, "band_gap_eV": 0.0, "band_gap_with_spin_orbit_eV": 0.0, "magnetic_order": "none"}, "notes_on_the_results": {"notes": ["HSE06 with spin–orbit coupling wasn't run, since so plain a metal would have no gap with it either."]}, "run_times": {"this_property": ["HSE06 single point with band energies (6 atoms, 245 k-points, bands at 4 k-points): 36 s on 16 vCPUs (Intel Xeon)."]}}